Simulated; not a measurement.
{"material": "LaSi on 3C-SiC(001)", "family": "contacts to silicon carbide", "design": {"semiconductor": "3C-SiC", "face": "(001)", "contact": "LaSi"}, "name": "LaSi on 3C-SiC(001)", "semiconductor": "3C-SiC", "semiconductor_face": "(001)", "contact": "LaSi", "contact_structure": "FeB type", "contact_space_group": "Pnma", "spin": "none, so any magnetic order is left out", "terminating_element": null, "segregated_element": null, "method": "Periodic cells of alternating semiconductor and contact, each with two interfaces and its own orientation of the contact, which takes the strain. The learned potential PET-MAD chose each cell's endings and arrangement. Our DFT code then relaxed all but the semiconductor's middle in r²SCAN (PAW, 480 eV). A barrier joins r²SCAN's Fermi level to the bulk's HSE06 band edges through the electrostatic potential in that middle, with spin–orbit coupling in the valence edge. It and the interface energy are means of the cell's two interfaces. The interface energy is against the bulk semiconductor and the strained contact, whose strain energy is the learned potential's, at the chemical potentials given, which are in the middle of any range that is left free, and against the pure element for any added atoms. That with no reservoir has each cell at the potentials that favour it least, of those that the two crystals allow. A relaxation has settled once its forces are under 0.12 eV/Å and the next step promises under 0.03 eV, or once they are under 0.35 eV/Å and two steps have gained under 0.03 eV.", "check_against_measurements": {"summary": "This method failed its comparison with measurements on such contacts. Against 8 published barriers of cleanly laid or reacted contacts on bare 6H-SiC, it was 0.39 eV off (root mean square), and 0.18 eV too high on average. Seven more, on oxygen-covered 3C-SiC, were 0.71 eV too low. Over all 15, the difference between two contacts was 0.51 eV off, which is worse than the 0.41 eV of predicting none, and had the right sign in only 12 of 23 pairs that differ by 0.2 eV or more. Most compounds, and interface energies, are unchecked. The calculated gaps are 0.11 to 0.14 eV under the measured ones in Hara's thesis (Kyoto University). So these values are this method's, and aren't known to be a real contact's.", "properties": {}}, "notes": ["with one cell, the barrier is that of the arrangement found, and another search could give a different one", "every interface is clean and at 0 K; the search lets the outer 3 to 4 Å of each crystal mix, which for a reactive metal can take up most or all of the contact, as that may be only 11 Å thick", "the search is short and can miss the lowest arrangement, and the barriers have no image lowering or band bending", "the k-mesh is shifted to leave out the zone's centre, so states at a band's very edge aren't sampled; a negative barrier means that the Fermi level lies in the band, and its size is rough", "VASP supplied the band edges' small steps from the k-mesh to the true extrema, and the spin–orbit shift"], "electron_barrier_eV": 0.37, "hole_barrier_eV": 1.85, "hse06_band_gap_eV": 2.22, "interface_energy_J_per_m2": 1.73, "interface_energy_with_no_reservoir_J_per_m2": 1.88, "values_are": "means over the cells", "cells_without_a_result": 0, "barrier_standard_error_eV": 0.27, "barrier_standard_error_is": "from the 0.27 eV by which such a contact's cells usually scatter", "chemical_potentials_against_the_elements_eV": {"Si": -0.36, "C": -0.36, "La": -1.25}, "cells": [{"contact_face": "(100)", "contact_strains_percent": [2.3, 1.4], "area_angstrom2": 75.8, "formula": "C72La24Si100", "electron_barrier_eV": 0.37, "hole_barrier_eV": 1.85, "interface_energy_J_per_m2": 1.73, "rough_electron_barriers_at_the_semiconductors_upper_and_lower_faces_from_the_field_in_its_middle_eV": [0.3, 0.44], "k_mesh": [4, 2, 1], "largest_force_eV_per_angstrom": 0.093, "relaxation_settled": true, "thickest_mixed_layer_angstrom": 0.0, "contact_atoms": 44, "contact_atoms_over_3.6_angstrom_from_the_semiconductors": 31, "structure_from_the_learned_potential": {"lattice_angstrom": [[6.157, 0.0, 0.0], [0.0, 12.314, 0.0], [3.023, -1.549, 37.261]], "species": ["La", "La", "La", "La", "La", "La", "Si", "Si", "Si", "Si", "Si", "Si", "Si", "Si", "Si", "Si", "C", "C", "C", "C", "C", "C", "C", "C", "Si", "Si", "Si", "Si", "Si", "Si", "Si", "Si", "C", "C", "C", "C", "C", "C", "C", "C", "Si", "Si", "Si", "Si", "Si", "Si", "Si", "Si", "C", "C", "C", "C", "C", "C", "C", "C", "Si", "Si", "Si", "Si", "Si", "Si", "Si", "Si", "C", "C", "C", "C", "C", "C", "C", "C", "Si", "Si", "Si", "Si", "Si", "Si", "Si", "Si", "C", "C", "C", "C", "C", "C", "C", "C", "Si", "Si", "Si", "Si", "Si", "Si", "Si", "Si", "C", "C", "C", "C", "C", "C", "C", "C", "Si", "Si", "Si", "Si", "Si", "Si", "Si", "Si", "C", "C", "C", "C", "C", "C", "C", "C", "Si", "Si", "Si", "Si", "Si", "Si", "Si", "Si", "C", "C", "C", "C", "C", "C", "C", "C", "Si", "Si", "Si", "Si", "Si", "Si", "Si", "Si", "C", "C", "C", "C", "C", "C", "C", "C", "Si", "Si", "Si", "Si", "Si", "Si", "Si", "Si", "La", "La", "La", "La", "La", "La", "Si", "Si", "Si", "Si", "Si", "Si", "La", "La", "La", "La", "La", "La", "Si", "Si", "Si", "Si", "Si", "Si", "La", "La", "La", "La", "La", "La", "Si", "Si", "Si", "Si", "Si", "Si"], "cartesian_positions_angstrom": [[3.184, 6.16, -14.545], [2.997, 2.093, -13.598], [2.998, 10.231, -13.598], [0.002, 8.268, -12.808], [6.157, 4.061, -12.807], [0.0, 12.318, -12.35], [3.089, 7.431, -11.882], [3.087, 4.892, -11.882], [4.31, 1.652, -10.466], [4.308, 10.67, -10.466], [1.843, 1.654, -10.462], [1.843, 10.67, -10.462], [1.377, 4.664, -10.211], [1.376, 7.659, -10.212], [4.782, 7.657, -10.205], [4.781, 4.665, -10.204], [4.615, 0.005, -9.446], [1.534, 0.006, -9.446], [4.61, 3.09, -9.237], [1.547, 3.092, -9.237], [4.61, 9.234, -9.238], [1.546, 9.233, -9.238], [1.519, 6.162, -9.133], [4.637, 6.162, -9.126], [6.154, 0.004, -8.316], [3.077, 0.005, -8.282], [6.157, 9.272, -8.164], [-0.0, 3.051, -8.164], [3.08, 3.095, -8.147], [3.079, 9.227, -8.148], [3.078, 6.161, -8.092], [0.001, 6.161, -8.041], [-0.0, 1.499, -7.132], [-0.002, 10.822, -7.132], [3.077, 10.804, -7.128], [3.077, 1.518, -7.127], [3.078, 7.709, -7.044], [3.078, 4.613, -7.044], [0.0, 4.587, -7.041], [-0.0, 7.735, -7.042], [4.617, 10.8, -6.017], [4.618, 1.519, -6.017], [1.538, 10.8, -6.017], [1.538, 1.518, -6.016], [1.54, 7.715, -5.962], [4.617, 4.604, -5.962], [1.54, 4.603, -5.961], [4.617, 7.714, -5.962], [1.539, 0.001, -4.907], [1.539, 3.058, -4.904], [1.537, 6.159, -4.894], [1.539, 9.26, -4.904], [4.617, 0.002, -4.907], [4.617, 3.058, -4.904], [4.619, 6.159, -4.894], [4.617, 9.26, -4.905], [3.079, 9.236, -3.81], [3.079, 0.0, -3.81], [3.079, 3.079, -3.81], [3.079, 6.157, -3.81], [6.157, 9.236, -3.81], [6.157, 0.0, -3.81], [6.157, 3.079, -3.81], [0.0, 6.157, -3.81], [3.079, 10.775, -2.721], [3.079, 1.539, -2.721], [3.079, 4.618, -2.721], [3.079, 7.696, -2.721], [6.157, 10.775, -2.721], [6.157, 1.539, -2.721], [6.157, 4.618, -2.721], [0.0, 7.696, -2.721], [4.618, 7.696, -1.633], [4.618, 10.775, -1.633], [4.618, 1.539, -1.633], [4.618, 4.618, -1.633], [1.539, 7.696, -1.633], [1.539, 10.775, -1.633], [1.539, 1.539, -1.633], [1.539, 4.618, -1.633], [4.618, 9.236, -0.544], [4.618, 0.0, -0.544], [4.618, 3.079, -0.544], [4.618, 6.157, -0.544], [1.539, 9.236, -0.544], [1.539, 0.0, -0.544], [1.539, 3.079, -0.544], [1.539, 6.157, -0.544], [0.0, 6.157, 0.544], [0.0, 9.236, 0.544], [0.0, 0.0, 0.544], [0.0, 3.079, 0.544], [3.079, 6.157, 0.544], [3.079, 9.236, 0.544], [3.079, 0.0, 0.544], [3.079, 3.079, 0.544], [0.0, 7.696, 1.633], [0.0, 10.775, 1.633], [0.0, 1.539, 1.633], [0.0, 4.618, 1.633], [3.079, 7.696, 1.633], [3.079, 10.775, 1.633], [3.079, 1.539, 1.633], [3.079, 4.618, 1.633], [1.539, 4.618, 2.721], [1.539, 7.696, 2.721], [1.539, 10.775, 2.721], [1.539, 1.539, 2.721], [4.618, 4.618, 2.721], [4.618, 7.696, 2.721], [4.618, 10.775, 2.721], [4.618, 1.539, 2.721], [1.539, 6.157, 3.81], [1.539, 9.236, 3.81], [1.539, 0.0, 3.81], [1.539, 3.079, 3.81], [4.618, 6.157, 3.81], [4.618, 9.236, 3.81], [4.618, 0.0, 3.81], [4.618, 3.079, 3.81], [3.086, 3.074, 4.9], [3.086, 6.158, 4.9], [3.089, 9.224, 4.896], [3.089, 0.007, 4.897], [6.15, 3.074, 4.9], [6.15, 6.158, 4.9], [6.148, 9.225, 4.896], [-0.009, 0.007, 4.896], [6.133, 10.773, 5.963], [3.107, 10.772, 5.966], [6.147, 4.616, 5.987], [3.086, 4.616, 5.988], [6.143, 1.543, 6.009], [3.095, 1.542, 6.01], [6.143, 7.689, 6.009], [3.094, 7.689, 6.011], [1.54, 10.771, 6.971], [1.536, 4.614, 7.045], [1.54, 1.552, 7.07], [1.54, 7.678, 7.072], [4.617, 4.614, 7.089], [4.622, 10.771, 7.099], [4.62, 7.697, 7.137], [4.62, 1.532, 7.138], [1.54, 12.299, 8.046], [1.539, 9.244, 8.049], [1.535, 3.085, 8.154], [1.535, 6.143, 8.156], [4.619, 3.075, 8.221], [4.618, 6.154, 8.219], [4.624, 9.24, 8.251], [4.625, 12.302, 8.253], [2.964, 11.99, 9.187], [2.964, 9.556, 9.19], [0.125, 12.004, 9.206], [0.124, 9.54, 9.209], [3.032, 3.319, 9.259], [3.034, 5.905, 9.258], [0.044, 3.314, 9.274], [0.043, 5.916, 9.274], [4.591, 8.186, 11.126], [4.592, 1.032, 11.128], [4.6, 4.608, 11.474], [1.567, 10.767, 11.837], [1.542, 2.519, 12.181], [1.539, 6.704, 12.179], [4.501, 10.764, 13.29], [4.373, 6.638, 13.695], [4.373, 2.575, 13.696], [3.085, 8.795, 13.914], [3.086, 0.424, 13.915], [2.951, 4.611, 14.136], [6.148, 8.751, 15.114], [6.15, 0.469, 15.114], [6.112, 4.611, 15.261], [2.985, 6.718, 16.428], [3.036, 10.77, 16.33], [2.986, 2.51, 16.429], [-0.026, 6.724, 17.584], [-0.028, 10.767, 17.535], [-0.024, 2.498, 17.584], [1.334, 8.767, 18.13], [1.335, 0.447, 18.13], [1.288, 4.606, 18.156], [4.45, 8.789, 19.325], [4.452, 0.44, 19.323], [4.436, 4.615, 19.253], [1.381, 6.732, 20.504], [1.334, 10.77, 20.579], [1.38, 2.496, 20.503], [4.375, 6.791, 21.619], [4.466, 10.768, 21.844], [4.372, 2.429, 21.622], [3.029, 8.819, 22.279], [3.027, 0.406, 22.28], [3.142, 4.615, 22.139]]}, "structure_relaxed_in_r2scan": {"lattice_angstrom": [[6.157, 0.0, 0.0], [0.0, 12.314, 0.0], [2.974, -1.544, 37.574]], "species": ["La", "La", "La", "La", "La", "La", "Si", "Si", "Si", "Si", "Si", "Si", "Si", "Si", "Si", "Si", "C", "C", "C", "C", "C", "C", "C", "C", "Si", "Si", "Si", "Si", "Si", "Si", "Si", "Si", "C", "C", "C", "C", "C", "C", "C", "C", "Si", "Si", "Si", "Si", "Si", "Si", "Si", "Si", "C", "C", "C", "C", "C", "C", "C", "C", "Si", "Si", "Si", "Si", "Si", "Si", "Si", "Si", "C", "C", "C", "C", "C", "C", "C", "C", "Si", "Si", "Si", "Si", "Si", "Si", "Si", "Si", "C", "C", "C", "C", "C", "C", "C", "C", "Si", "Si", "Si", "Si", "Si", "Si", "Si", "Si", "C", "C", "C", "C", "C", "C", "C", "C", "Si", "Si", "Si", "Si", "Si", "Si", "Si", "Si", "C", "C", "C", "C", "C", "C", "C", "C", "Si", "Si", "Si", "Si", "Si", "Si", "Si", "Si", "C", "C", "C", "C", "C", "C", "C", "C", "Si", "Si", "Si", "Si", "Si", "Si", "Si", "Si", "C", "C", "C", "C", "C", "C", "C", "C", "Si", "Si", "Si", "Si", "Si", "Si", "Si", "Si", "La", "La", "La", "La", "La", "La", "Si", "Si", "Si", "Si", "Si", "Si", "La", "La", "La", "La", "La", "La", "Si", "Si", "Si", "Si", "Si", "Si", "La", "La", "La", "La", "La", "La", "Si", "Si", "Si", "Si", "Si", "Si"], "cartesian_positions_angstrom": [[3.283, 6.156, -14.628], [2.987, 2.09, -13.598], [2.987, 10.224, -13.599], [0.041, 8.231, -12.881], [6.198, 4.084, -12.882], [0.021, 12.314, -12.482], [3.101, 7.39, -11.939], [3.101, 4.921, -11.939], [4.35, 1.626, -10.486], [4.35, 10.685, -10.488], [1.816, 1.626, -10.484], [1.816, 10.686, -10.485], [1.394, 4.652, -10.229], [1.395, 7.659, -10.229], [4.78, 7.66, -10.222], [4.78, 4.652, -10.223], [4.608, -0.003, -9.417], [1.553, -0.002, -9.42], [4.61, 3.08, -9.252], [1.551, 3.082, -9.25], [4.61, 9.232, -9.251], [1.551, 9.23, -9.252], [1.525, 6.155, -9.149], [4.638, 6.156, -9.145], [6.16, -0.0, -8.316], [3.08, 0.0, -8.272], [6.159, 9.268, -8.178], [0.001, 3.042, -8.177], [3.082, 3.087, -8.158], [3.081, 9.224, -8.159], [3.081, 6.156, -8.099], [0.004, 6.157, -8.053], [0.002, 1.502, -7.126], [0.0, 10.809, -7.129], [3.081, 10.791, -7.12], [3.08, 1.521, -7.117], [3.08, 7.704, -7.046], [3.08, 4.608, -7.048], [0.003, 4.585, -7.05], [0.002, 7.728, -7.047], [4.621, 10.793, -6.017], [4.621, 1.521, -6.017], [1.539, 10.794, -6.02], [1.538, 1.518, -6.016], [1.542, 7.711, -5.965], [4.62, 4.602, -5.967], [1.541, 4.603, -5.966], [4.619, 7.71, -5.965], [1.54, -0.002, -4.907], [1.54, 3.06, -4.903], [1.536, 6.157, -4.893], [1.539, 9.256, -4.903], [4.617, -0.0, -4.908], [4.617, 3.061, -4.902], [4.621, 6.155, -4.894], [4.618, 9.254, -4.902], [3.079, 9.236, -3.81], [3.079, 0.0, -3.81], [3.079, 3.079, -3.81], [3.079, 6.157, -3.81], [6.157, 9.236, -3.81], [6.157, 0.0, -3.81], [6.157, 3.079, -3.81], [0.0, 6.157, -3.81], [3.079, 10.775, -2.721], [3.079, 1.539, -2.721], [3.079, 4.618, -2.721], [3.079, 7.696, -2.721], [6.157, 10.775, -2.721], [6.157, 1.539, -2.721], [6.157, 4.618, -2.721], [0.0, 7.696, -2.721], [4.618, 7.696, -1.633], [4.618, 10.775, -1.633], [4.618, 1.539, -1.633], [4.618, 4.618, -1.633], [1.539, 7.696, -1.633], [1.539, 10.775, -1.633], [1.539, 1.539, -1.633], [1.539, 4.618, -1.633], [4.618, 9.236, -0.544], [4.618, 0.0, -0.544], [4.618, 3.079, -0.544], [4.618, 6.157, -0.544], [1.539, 9.236, -0.544], [1.539, 0.0, -0.544], [1.539, 3.079, -0.544], [1.539, 6.157, -0.544], [0.0, 6.157, 0.544], [0.0, 9.236, 0.544], [0.0, 0.0, 0.544], [0.0, 3.079, 0.544], [3.079, 6.157, 0.544], [3.079, 9.236, 0.544], [3.079, 0.0, 0.544], [3.079, 3.079, 0.544], [0.0, 7.696, 1.633], [0.0, 10.775, 1.633], [0.0, 1.539, 1.633], [0.0, 4.618, 1.633], [3.079, 7.696, 1.633], [3.079, 10.775, 1.633], [3.079, 1.539, 1.633], [3.079, 4.618, 1.633], [1.539, 4.618, 2.721], [1.539, 7.696, 2.721], [1.539, 10.775, 2.721], [1.539, 1.539, 2.721], [4.618, 4.618, 2.721], [4.618, 7.696, 2.721], [4.618, 10.775, 2.721], [4.618, 1.539, 2.721], [1.539, 6.157, 3.81], [1.539, 9.236, 3.81], [1.539, 0.0, 3.81], [1.539, 3.079, 3.81], [4.618, 6.157, 3.81], [4.618, 9.236, 3.81], [4.618, 0.0, 3.81], [4.618, 3.079, 3.81], [3.084, 3.074, 4.903], [3.084, 6.159, 4.904], [3.088, 9.229, 4.901], [3.088, 0.009, 4.901], [6.152, 3.076, 4.903], [6.152, 6.161, 4.903], [6.148, 9.226, 4.9], [-0.01, 0.008, 4.9], [6.13, 10.774, 5.968], [3.107, 10.776, 5.972], [6.156, 4.619, 5.985], [3.078, 4.616, 5.986], [6.144, 1.544, 6.014], [3.092, 1.543, 6.018], [6.145, 7.692, 6.017], [3.091, 7.693, 6.014], [1.537, 10.775, 6.978], [1.538, 4.618, 7.067], [1.538, 1.557, 7.088], [1.54, 7.679, 7.088], [4.617, 4.618, 7.076], [4.621, 10.775, 7.118], [4.617, 7.694, 7.148], [4.62, 1.541, 7.149], [1.536, 12.294, 8.06], [1.536, 9.256, 8.061], [1.538, 3.09, 8.18], [1.538, 6.146, 8.18], [4.617, 3.1, 8.205], [4.618, 6.136, 8.205], [4.625, 9.246, 8.267], [4.624, 12.304, 8.268], [2.959, 12.01, 9.213], [2.96, 9.541, 9.213], [0.126, 12.031, 9.238], [0.126, 9.52, 9.238], [3.052, 3.315, 9.291], [3.052, 5.921, 9.291], [0.025, 3.295, 9.297], [0.025, 5.941, 9.298], [4.565, 8.325, 11.207], [4.566, 0.905, 11.208], [4.6, 4.615, 11.487], [1.557, 10.772, 11.875], [1.556, 2.492, 12.147], [1.556, 6.736, 12.148], [4.514, 10.771, 13.418], [4.422, 6.651, 13.702], [4.422, 2.578, 13.702], [3.006, 8.777, 14.013], [3.005, 0.452, 14.013], [2.856, 4.614, 14.108], [6.171, 8.74, 15.256], [6.17, 0.488, 15.256], [6.111, 4.614, 15.349], [3.004, 6.683, 16.537], [3.044, 10.771, 16.438], [3.004, 2.544, 16.537], [-0.067, 6.71, 17.722], [-0.057, 10.771, 17.677], [-0.067, 2.517, 17.722], [1.391, 8.76, 18.294], [1.391, 0.468, 18.294], [1.355, 4.614, 18.272], [4.432, 8.793, 19.505], [4.432, 0.433, 19.506], [4.447, 4.613, 19.462], [1.361, 6.725, 20.668], [1.285, 10.77, 20.785], [1.36, 2.502, 20.669], [4.438, 6.778, 21.837], [4.463, 10.77, 22.058], [4.438, 2.448, 21.836], [2.99, 8.8, 22.515], [2.99, 0.426, 22.515], [3.164, 4.613, 22.354]]}}], "notes_on_the_results": {"notes": ["the search could add or remove atoms at the chemical potentials given, as if from a reservoir, and the interface energy includes what that gained; had the two crystals been their only source, with pure elements left over, the same cells would give 1.88 J/m², or less if those elements reacted in turn"]}, "run_times": ["structure search with the learned potential PET-MAD (196 atoms): 715 s on 16 vCPUs (Intel Xeon).", "r²SCAN relaxation in our DFT code (196 atoms): 187 s on 16 vCPUs (AMD EPYC).", "r²SCAN single point in our DFT code (196 atoms): 372 s on 16 vCPUs (AMD EPYC)."]}